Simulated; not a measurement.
{"formula": "Ba2La2Cu2Ti2O11", "space_group": "P4/mmm", "property": "magnetic ground state among collinear orders", "method": {"name": "r²SCAN", "program": "dft", "known_error": "On insulators without a U in our tests, it told rightly whether a magnet has a net moment or is an antiferromagnet in 124 of 135, missed measured ordered moments by 0.4 μB on average, and gave an order to 9 of 22 that really have none. Its competing phases and elements may have used one too. Put on one zero, their energies agreed within 0.13 meV per atom in nine of ten, but about one magnetic run in fifty ended in another state."}, "notes": ["The moments are spins alone, and a site's is that within a sphere whose radius is about 0.4 of its atom's shortest bond."], "caution": "Some of these results are doubtful; see the notes after them.", "structure": {"cell": {"a": 3.926, "c": 15.903}, "sites": [["Ba", "2g", 0, 0, 0.2657], ["La", "1a", 0, 0, 0], ["La", "1b", 0, 0, 0.5], ["Cu", "2h", 0.5, 0.5, 0.3898], ["Ti", "2h", 0.5, 0.5, 0.1274], ["O", "1c", 0.5, 0.5, 0], ["O", "2h", 0.5, 0.5, 0.2429], ["O", "4i", 0, 0.5, 0.1152], ["O", "4i", 0, 0.5, 0.4004]], "relaxed_in": "r²SCAN", "starting_structure": "a calculated one from the Materials Project"}, "values": {"magnetic_order": "antiferromagnetic", "kind_of_order_is_decided_in_this_method": true, "net_moment_μB_per_formula_unit": 0.0, "site_moments_μB": {"Cu": [0.5, -0.5]}, "list_of_orders": [{"order": "the ground state's order (spins opposed in all of the Cu–Cu pairs at 3.51 Å, all at 3.92 Å and all at 12.42 Å)", "energy_meV_per_magnetic_atom": -63}, {"order": "spins opposed in all of the Cu–Cu pairs at 3.51 Å, all at 3.92 Å and none at 12.42 Å", "energy_meV_per_magnetic_atom": -63}, {"order": "spins opposed in none of the Cu–Cu pairs at 3.51 Å, all at 3.92 Å and all at 12.42 Å", "energy_meV_per_magnetic_atom": -58}, {"order": "parallel spins (0.2 μB on Cu)", "energy_meV_per_magnetic_atom": 0}]}, "ground_state": {"method": "r²SCAN", "program": "dft", "energy_above_hull_meV_per_atom": 0}, "notes_on_the_results": {"notes": ["By their coarse meshes of k-points, the list's energies can be several meV off.", "Spins are opposed in all of the Cu–Cu pairs at 3.50 Å and in all at 3.93 Å. The spins form (112) layers 1.2 to 1.5 Å apart, two up and two down. The pairs that O bridges at over 140° are Cu–O–Cu at 3.93 Å (170°), all opposed.", "This is the lowest state found from ten collinear starts. The list's distances and energies, per Cu, are from rougher runs with fewer k-points, on the structure relaxed from parallel spins. With the two compared states relaxed and with the full k-points, this state lies 68 meV per Cu below parallel spins. In the list, the state at 0 is a metal.", "Without a U, the gap in r²SCAN of a compound with moments on an open d shell can be several times too narrow."]}}